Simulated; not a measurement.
{"formula": "MgZn14Ga", "space_group": "Amm2", "property": "Bader charges", "method": {"name": "r²SCAN, with Bader's analysis of the density", "program": "our DFT code", "known_error": "In our tests on over 100 crystals, our DFT code's and VASP's mean charges of an element differed by 0.01 e in the median, and by about 0.3 e at most, in perchlorates, where our DFT code's match a calculation with all the electrons."}, "notes": ["Sites are numbered by element in the order of the structure's list, and are given only where an element's atoms differ by 0.05 e or more.", "A Bader charge is not an oxidation state: in a salt it's usually smaller, and in an alloy it also counts how the atoms share the space.", "Our own script averages the atoms' charges, and gives any maximum of the density on a bond between two like atoms of a non-metal or metalloid to those atoms.", "Electrons between the atoms, as in an electride, count as an atom's unless the density has a maximum there."], "values": {"mean_charges_e": {"Mg": 1.57, "Zn": -0.07, "Ga": -0.52}, "charges_of_unlike_sites_e": {"Zn1": -0.01, "Zn2": -0.02, "Zn3": -0.08, "Zn4": 0.03, "Zn5": -0.31, "Zn6": 0.0, "Zn7": -0.07}, "mean_basin_volumes_Å3": {"Mg": 5.7, "Zn": 15.2, "Ga": 19.4}}, "structure": {"cell": {"a": 9.731, "b": 5.303, "c": 9.24}, "sites": [["Mg", "2a", 0, 0, 0], ["Zn", "2b", 0.5, 0, 0.0069], ["Zn", "2b", 0.5, 0, 0.5074], ["Zn", "4c", 0.2533, 0, 0.1745], ["Zn", "4c", 0.2532, 0, 0.6751], ["Zn", "4d", 0, 0.2484, 0.2505], ["Zn", "4e", 0.5, 0.2497, 0.7553], ["Zn", "8f", 0.2622, 0.2505, 0.9238], ["Ga", "2a", 0, 0, 0.4971]], "relaxed_in": "r²SCAN", "starting_structure": "a calculated one from the Alexandria database"}, "ground_state": {"method": "r²SCAN", "program": "our DFT code", "energy_above_hull_meV_per_atom": 50, "magnetic_order": "none"}, "run_times": {"this_property": ["Our DFT code, r²SCAN single point with Bader charges (16 atoms, 960 k-points): 83 s on 16 vCPUs (AMD EPYC)."]}}